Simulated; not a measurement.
{"formula": "YTiO3", "space_group": "Pnma", "property": "a calculation that gave no result", "of": "the optical frequencies, with the atoms that move in each", "method": {"name": "lattice dynamics at Γ, starting from the crystal as relaxed in revTPSS", "program": "VASP 6.6.1", "in_general": "The harmonic frequencies at the zone centre of the primitive cell are calculated in the ground state's own method and magnetic order, for a metal or an insulator. They leave out the longitudinal shift, anharmonicity and the rest of the zone, so they can't show that a crystal is stable. Against 15 or more crystals' measurements, r²SCAN's and HSE06's highest frequency was typically 2 or 3% off, more if soft. Our DFT code gives the force constants, or VASP the forces on displaced atoms, from which our own scripts take them. The scripts impose the crystal's symmetry and the acoustic sum rule, and find the modes."}, "notes": ["Its times may leave out other runs that it had begun."], "structure": {"cell": {"a": 5.72, "b": 7.598, "c": 5.3}, "sites": [["Y", "4c", 0.0753, 0.25, 0.4756], ["Ti", "4a", 0, 0, 0], ["O", "4c", 0.4566, 0.25, 0.6216], ["O", "8d", 0.195, 0.5565, 0.6894]], "relaxed_in": "revTPSS", "starting_structure": "a measured one from the Crystallography Open Database"}, "notes_on_the_results": {"notes": ["It was stopped before it finished."]}, "run_times": {"this_calculation": ["VASP, revTPSS forces in one displaced cell for Γ phonons, 6 runs (20 atoms, 420 k-points, spin-polarised): 35 min to 2.3 h each on 16 vCPUs, summing to 8.0 h.", "VASP, revTPSS forces in one displaced cell for Γ phonons, unfinished (20 atoms, 420 k-points, spin-polarised): 4.0 h on 16 vCPUs (AMD EPYC).", "Together these used 192 vCPU-hours."]}}